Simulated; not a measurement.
{"material": "amorphous SiO₂/largely crystalline HfO₂ with an oxide layer of 50% Ge and 50% Ra", "family": "dipole layers between amorphous silica and largely crystalline hafnia", "design": {"dopant": "Ra", "codopant": "Ge", "share": 50}, "added_cations_1e14_per_cm2": {"Ge": 3.63, "Ra": 3.63}, "method": "Learned potentials made this structure. NEP89 quenched the two films, and PET-MAD relaxed them, and then, with every mass set to 25 u, melted the middle of the stack at 5000 K, held it at 3200 K for 4.5 ps, cooled it to 1400 K in 9 ps and then to 100 K, and relaxed it. r²SCAN at 500 eV (PAW, Γ point, dipole correction) then relaxed it for up to 12 steps, towards 0.12 eV/Å. Atoms tagged 0 stayed where the potentials put them, and those tagged 2 moved as one body. The undoped stacks' and crystalline oxides' values were calculated beforehand in the DFT code, with the same PAW files. A threshold shift is the vacuum step of a blank, which is the same stack with a layer of HfO₂, less this stack's.", "check_against_measurements": "This method missed its check: for six elements, differences between mean shifts were 0.32 V off, where 0.25 was allowed and predicting no change gives 0.44. That supports a large change's direction, and not its size. The other quantities are unchecked. No measured shift was compared for Ge. No measured shift was compared for Ra.", "limits": "There is no silicon channel, gate metal or fixed charge, and the layer was put at the interface by hand. The potentials have no explicit long-range electrostatics. PET-MAD's energies favour large dipoles more than r²SCAN's do, so it probably exaggerates differences between layers. The slab's free faces can set its gap. The melt's height is fixed by an assumed volume for each oxide, which the added thickness mostly repeats.", "note": "This is one small glass. Its step scatters from glass to glass by 0.6 to 1.2 V, depending on the layer, so only the mean of many is a prediction. A state's shares are as the DFT code divides it among the atoms, and another division would give other shares.", "zero_of_the_shifts": "The blank only adds HfO₂ to HfO₂, which should shift nothing, yet its vacuum step lies 0.26 ± 0.05 V from that of the stack with no layer, for an unknown cause. So the zero of these shifts is unsure by about that much, and those from the blank were mostly more negative than the measured ones.", "threshold_shift_of_all_cells_V": {"mean": -0.895, "standard_error": 0.082, "cells": 118, "mean_from_the_stack_with_no_layer": -0.644}, "r2SCAN": {"vacuum_step_hafnia_less_silica_eV": -1.358, "slab_gap_eV": 3.382, "highest_filled_state_shares": {"O": 0.94, "Si": 0.04, "Hf": 0.0, "Ra": 0.02, "Ge": 0.0}, "lowest_empty_state_shares": {"O": 0.47, "Si": 0.0, "Hf": 0.52, "Ra": 0.0, "Ge": 0.0}, "threshold_shift_V": -0.235, "largest_force_left_eV_per_angstrom": 0.098, "dopants": {"Ge": {"effective_coordination_number": 4.2, "oxygen_bond_angstrom": 1.768, "share_of_its_oxygens_on_Si": 0.31, "share_of_its_oxygens_on_Hf": 0.69}, "Ra": {"effective_coordination_number": 6.02, "oxygen_bond_angstrom": 2.82, "share_of_its_oxygens_on_Si": 0.4, "share_of_its_oxygens_on_Hf": 0.72}}, "Si_O_Si_bridges": 43, "oxygens_on_one_Si": 10, "O_O_bonds": 0}, "structure_from_the_learned_potentials": {"cell_angstrom": [10.5, 10.5, 29.0], "elements": "O O O Si O O Si O O Si Si Si O O Si Si O Si O Si O Si Si Si O O Si O Si O O O Si Si O O Si O O Si O O Si O O O O O O O O O O Si O Si Si O O Si O O O O O O O O Si O O O O O O O Hf Hf Hf Hf Hf Hf O Hf O Hf O O O O Hf O Hf O O O Hf O O Hf O O O O O O Hf Hf O O O O Hf Hf O O O O O O O O O O Hf O O O O O Hf Hf Hf Hf O Hf O Hf O O O O O Hf Ra Ra O O O O Ra Ge Ge O O O O O O Ge O Ra O Ge", "tags": "10010000100000111011110111110010001010000100001011110011000110000111010121122221211111121222112222112211111121212121211121222121221122221212122111111111111111111111", "positions_angstrom": [[0.556, 1.755, 11.693], [1.394, 6.51, 7.346], [8.62, 4.161, 5.089], [8.555, 5.906, 13.668], [8.257, 10.079, 8.629], [5.277, 7.773, 5.561], [3.845, 8.242, 6.129], [9.301, 0.424, 6.527], [4.773, 8.382, 10.132], [4.896, 7.31, 8.839], [1.675, 0.043, 8.714], [8.517, 4.153, 8.217], [9.757, 8.275, 7.26], [2.667, 0.768, 7.678], [8.395, 9.842, 10.22], [7.026, 1.995, 11.04], [6.057, 2.031, 12.322], [6.628, 7.547, 6.415], [4.438, 5.953, 9.557], [1.015, 3.292, 11.56], [4.062, 2.021, 9.841], [6.989, 7.626, 11.913], [4.367, 3.67, 6.132], [4.468, 8.956, 11.631], [9.931, 9.945, 10.732], [10.45, 4.099, 10.668], [8.89, 4.362, 10.992], [0.874, 9.87, 12.768], [2.022, 5.938, 5.964], [6.277, 7.185, 7.982], [7.84, 8.415, 10.81], [3.202, 4.806, 5.997], [3.911, 0.792, 6.667], [8.727, 9.536, 7.178], [6.509, 2.432, 9.546], [3.847, 7.892, 7.733], [0.699, 0.195, 11.364], [3.892, 2.138, 5.709], [4.679, 3.568, 7.721], [0.535, 7.675, 8.067], [0.061, 2.708, 6.258], [8.21, 3.013, 11.484], [7.195, 4.681, 5.759], [7.486, 8.92, 6.347], [1.434, 8.998, 8.311], [0.747, 5.16, 5.247], [7.781, 7.33, 13.305], [3.81, 9.864, 5.886], [0.068, 7.133, 9.482], [7.567, 0.483, 10.966], [5.739, 8.445, 12.562], [2.365, 3.627, 10.73], [7.202, 4.192, 7.297], [10.064, 4.243, 5.908], [6.392, 6.251, 11.317], [4.903, 5.634, 11.086], [5.148, 2.332, 8.65], [7.341, 6.294, 5.698], [0.371, 0.977, 8.513], [3.803, 2.991, 11.09], [1.947, 0.011, 10.334], [2.702, 7.331, 5.374], [9.688, 4.899, 7.36], [8.979, 2.593, 8.334], [5.714, 4.137, 5.281], [1.228, 3.929, 13.003], [5.01, 4.052, 11.112], [8.225, 4.87, 9.627], [9.943, 1.676, 7.382], [3.857, 6.103, 12.206], [5.21, 1.019, 7.663], [4.548, 0.046, 11.65], [10.001, 0.898, 23.911], [2.792, 6.86, 17.32], [3.714, 2.604, 15.795], [1.252, 3.292, 21.895], [3.004, 4.709, 22.376], [1.251, 2.046, 23.483], [8.257, 7.291, 23.486], [2.084, 1.612, 16.594], [6.503, 4.71, 22.376], [8.395, 3.537, 19.691], [1.226, 9.071, 18.113], [8.099, 6.444, 19.649], [8.344, 5.029, 18.307], [5.351, 1.503, 16.238], [4.225, 8.61, 18.43], [8.263, 8.54, 21.904], [9.803, 7.416, 19.068], [1.253, 5.819, 22.096], [10.004, 9.955, 22.389], [1.255, 8.541, 21.903], [2.244, 2.089, 20.116], [9.832, 4.823, 20.345], [10.007, 8.587, 23.865], [3.003, 8.589, 23.859], [8.253, 2.044, 23.481], [3.001, 3.341, 23.851], [3.223, 8.496, 12.584], [5.046, 6.776, 17.59], [10.002, 3.34, 23.856], [4.752, 0.571, 22.092], [4.602, 7.917, 15.737], [6.502, 6.151, 16.28], [6.662, 7.348, 18.694], [3.014, 4.038, 20.277], [2.776, 8.791, 16.817], [3.689, 6.963, 14.114], [4.754, 5.823, 22.088], [7.566, 4.732, 14.172], [6.5, 3.34, 23.847], [6.363, 3.19, 16.157], [3.001, 9.957, 22.385], [7.876, 0.54, 19.115], [3.008, 6.146, 23.904], [6.683, 4.854, 20.309], [8.255, 0.567, 22.097], [1.408, 2.064, 18.402], [9.696, 10.095, 20.132], [4.079, 1.983, 19.089], [3.002, 0.901, 23.907], [8.795, 9.754, 17.713], [1.25, 0.569, 22.098], [4.75, 3.297, 21.893], [6.502, 9.958, 22.384], [6.389, 10.117, 20.196], [6.504, 6.147, 23.903], [2.174, 8.29, 14.85], [8.258, 3.291, 21.895], [8.255, 5.82, 22.092], [2.754, 3.834, 14.339], [5.032, 3.665, 19.709], [4.751, 2.046, 23.477], [4.756, 7.293, 23.482], [10.003, 6.145, 23.908], [10.004, 4.706, 22.381], [9.192, 1.998, 18.866], [1.254, 7.292, 23.487], [4.704, 5.01, 18.318], [6.505, 8.589, 23.856], [2.949, 0.079, 20.26], [4.754, 8.545, 21.9], [6.5, 0.9, 23.905], [4.68, 10.438, 19.164], [0.188, 5.332, 16.67], [1.019, 6.892, 11.601], [4.68, 5.009, 14.551], [1.315, 3.162, 15.597], [9.69, 6.351, 14.655], [3.698, 0.259, 17.086], [2.128, 7.016, 19.829], [2.023, 9.882, 14.077], [10.088, 9.127, 18.731], [6.684, 2.341, 19.54], [3.375, 0.452, 14.111], [5.831, 0.633, 14.547], [6.312, 0.399, 17.654], [2.274, 5.728, 14.628], [9.01, 5.489, 12.153], [6.245, 4.711, 15.332], [3.623, 2.5, 12.679], [7.271, 8.778, 15.727], [1.352, 10.498, 15.655], [4.792, 1.038, 13.085]]}, "structure_after_r2SCAN": {"cell_angstrom": [10.5, 10.5, 29.0], "elements": "O O O Si O O Si O O Si Si Si O O Si Si O Si O Si O Si Si Si O O Si O Si O O O Si Si O O Si O O Si O O Si O O O O O O O O O O Si O Si Si O O Si O O O O O O O O Si O O O O O O O Hf Hf Hf Hf Hf Hf O Hf O Hf O O O O Hf O Hf O O O Hf O O Hf O O O O O O Hf Hf O O O O Hf Hf O O O O O O O O O O Hf O O O O O Hf Hf Hf Hf O Hf O Hf O O O O O Hf Ra Ra O O O O Ra Ge Ge O O O O O O Ge O Ra O Ge", "tags": "10010000100000111011110111110010001010000100001011110011000110000111010121122221211111121222112222112211111121212121211121222121221122221212122111111111111111111111", "positions_angstrom": [[0.554, 1.777, 11.67], [1.394, 6.51, 7.346], [8.62, 4.161, 5.089], [8.598, 5.936, 13.612], [8.257, 10.079, 8.629], [5.277, 7.773, 5.561], [3.845, 8.242, 6.129], [9.301, 0.424, 6.527], [4.792, 8.4, 10.105], [4.896, 7.31, 8.839], [1.675, 0.043, 8.714], [8.517, 4.153, 8.217], [9.757, 8.275, 7.26], [2.667, 0.768, 7.678], [8.395, 9.859, 10.217], [7.055, 2.032, 11.008], [6.068, 2.095, 12.266], [6.628, 7.547, 6.415], [4.416, 5.964, 9.548], [1.036, 3.306, 11.473], [4.097, 1.969, 9.839], [6.983, 7.622, 11.871], [4.367, 3.67, 6.132], [4.484, 8.975, 11.604], [9.927, 9.952, 10.726], [10.468, 4.099, 10.576], [8.929, 4.386, 10.952], [0.866, 9.917, 12.763], [2.022, 5.938, 5.964], [6.277, 7.185, 7.982], [7.791, 8.447, 10.764], [3.202, 4.806, 5.997], [3.911, 0.792, 6.667], [8.727, 9.536, 7.178], [6.528, 2.453, 9.512], [3.847, 7.892, 7.733], [0.694, 0.216, 11.347], [3.892, 2.138, 5.709], [4.679, 3.568, 7.721], [0.535, 7.675, 8.067], [0.061, 2.708, 6.258], [8.241, 3.039, 11.449], [7.195, 4.681, 5.759], [7.486, 8.92, 6.347], [1.434, 8.998, 8.311], [0.747, 5.16, 5.247], [7.841, 7.364, 13.221], [3.81, 9.864, 5.886], [0.091, 7.139, 9.488], [7.596, 0.517, 10.968], [5.726, 8.409, 12.553], [2.377, 3.568, 10.613], [7.202, 4.192, 7.297], [10.064, 4.243, 5.908], [6.403, 6.242, 11.278], [4.905, 5.634, 11.07], [5.148, 2.332, 8.65], [7.341, 6.294, 5.698], [0.371, 0.977, 8.513], [3.806, 2.978, 11.048], [1.954, 0.03, 10.33], [2.702, 7.331, 5.374], [9.688, 4.899, 7.36], [8.979, 2.593, 8.334], [5.714, 4.137, 5.281], [1.302, 4.015, 12.877], [4.995, 4.053, 11.056], [8.223, 4.894, 9.607], [9.943, 1.676, 7.382], [3.888, 6.107, 12.206], [5.21, 1.019, 7.663], [4.644, 0.057, 11.622], [10.216, 1.04, 23.781], [2.992, 7.002, 17.198], [3.798, 2.672, 15.636], [1.467, 3.433, 21.765], [3.219, 4.85, 22.246], [1.466, 2.188, 23.353], [8.472, 7.432, 23.356], [2.171, 1.737, 16.481], [6.718, 4.851, 22.246], [8.602, 3.673, 19.54], [1.412, 9.242, 18.008], [8.3, 6.576, 19.504], [8.536, 5.162, 18.166], [5.443, 1.645, 16.188], [4.415, 8.753, 18.344], [8.478, 8.682, 21.774], [9.994, 7.552, 18.91], [1.468, 5.961, 21.966], [10.219, 10.096, 22.259], [1.47, 8.682, 21.773], [2.482, 2.246, 19.991], [10.039, 4.964, 20.212], [10.222, 8.729, 23.736], [3.218, 8.73, 23.729], [8.468, 2.185, 23.351], [3.216, 3.483, 23.721], [3.216, 8.53, 12.517], [5.259, 6.96, 17.462], [10.217, 3.481, 23.726], [4.967, 0.712, 21.962], [4.752, 8.098, 15.633], [6.654, 6.323, 16.119], [6.88, 7.509, 18.567], [3.237, 4.217, 20.143], [2.968, 8.932, 16.737], [3.782, 7.068, 14.088], [4.97, 5.965, 21.958], [7.569, 4.775, 14.049], [6.715, 3.482, 23.717], [6.448, 3.339, 16.171], [3.216, 10.099, 22.255], [8.055, 0.673, 18.944], [3.223, 6.288, 23.774], [6.894, 5.002, 20.186], [8.47, 0.708, 21.967], [1.606, 2.246, 18.316], [9.879, 10.228, 20.011], [4.304, 2.134, 18.965], [3.217, 1.042, 23.777], [8.992, 9.892, 17.564], [1.466, 0.71, 21.968], [4.965, 3.438, 21.763], [6.717, 10.099, 22.254], [6.603, 10.276, 20.084], [6.719, 6.288, 23.774], [2.257, 8.387, 14.833], [8.474, 3.433, 21.765], [8.47, 5.961, 21.962], [2.808, 3.955, 14.242], [5.247, 3.829, 19.558], [4.966, 2.188, 23.347], [4.971, 7.434, 23.352], [10.218, 6.286, 23.778], [10.219, 4.848, 22.251], [9.385, 2.122, 18.724], [1.47, 7.433, 23.357], [4.934, 5.185, 18.189], [6.72, 8.73, 23.726], [3.162, 0.243, 20.15], [4.969, 8.687, 21.77], [6.715, 1.042, 23.775], [4.882, 10.56, 19.057], [0.404, 5.524, 16.651], [1.029, 6.849, 11.703], [4.74, 5.117, 14.557], [1.408, 3.293, 15.516], [9.737, 6.387, 14.589], [3.81, 0.417, 17.027], [2.313, 7.111, 19.699], [2.056, 9.945, 14.027], [10.271, 9.27, 18.602], [6.889, 2.499, 19.398], [3.478, 0.412, 14.058], [5.911, 0.776, 14.504], [6.463, 0.516, 17.548], [2.328, 5.84, 14.526], [9.073, 5.5, 12.109], [6.33, 4.828, 15.287], [3.627, 2.506, 12.635], [7.504, 8.979, 15.478], [1.382, 10.655, 15.548], [4.841, 1.078, 13.048]]}, "run_times": ["melt and quench of 2 cells with the learned potential PET-MAD, 64 runs (164 atoms): 2,034 to 4,594 s each on 4 vCPUs (AMD EPYC, Intel Xeon).", "r²SCAN relaxation, 128 runs (164 atoms): 271 to 3,019 s each on 16 vCPUs (AMD EPYC, Intel Xeon).", "HSE06 single point, 4 runs (164 atoms): 438 to 837 s each on 16 vCPUs (AMD EPYC, Intel Xeon)."]}